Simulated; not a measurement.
{"formula": "Ca4Ti4O11", "space_group": "P1", "property": "electric field gradients and quadrupole couplings", "method": {"name": "r²SCAN+U (U = 1.4 eV on Ti)", "program": "dft", "known_error": "In our tests on 74 crystals, none a known magnet or with a U, 83 quadrupole couplings lay typically 10% from the measured ones, but small ones can be far off, and in four salts with nearly degenerate d orbitals Fe's Mössbauer splittings were mostly 1.6 to 3 times too large."}, "notes": ["The gradients are for atoms at rest. Vzz is the tensor's principal value of largest size. A coupling is the size of eQVzz/h, for the isotope's tabulated quadrupole moment Q (Stone, IAEA, INDC(NDS)-0833, 2021). A site's number counts its element's sites in the structure's order.", "The gradients are those of the magnetic state, whose order, uneven filling of the orbitals or slight distortion can give a site a gradient or an asymmetry that the structure's symmetry forbids. Where it makes a site's atoms differ, the largest is given. An NQR line leaves out the hyperfine field of that order, which would split it.", "The remaining notes are on the crystal's structure and ground state.", "r²SCAN+U can choose the wrong magnetic order, or give one to a crystal that really has none.", "A U can give moments to a compound with one d electron that really has none, as it does the metal SrVO₃, and VO₂, whose ions really pair."], "caution": "Some of these results are doubtful; see the notes after them.", "values": {"sites": {"Ca1": {"Vzz_1e21_V_per_m2": -2.0, "asymmetry": 0.61, "isotope": "43Ca", "quadrupole_coupling_size_MHz": 1.98, "highest_NQR_line_MHz": 0.407}, "Ca2": {"Vzz_1e21_V_per_m2": -3.01, "asymmetry": 0.77, "isotope": "43Ca", "quadrupole_coupling_size_MHz": 2.97, "highest_NQR_line_MHz": 0.596}, "Ca3": {"Vzz_1e21_V_per_m2": -2.52, "asymmetry": 0.73, "isotope": "43Ca", "quadrupole_coupling_size_MHz": 2.48, "highest_NQR_line_MHz": 0.501}, "Ca4": {"Vzz_1e21_V_per_m2": -1.99, "asymmetry": 0.32, "isotope": "43Ca", "quadrupole_coupling_size_MHz": 1.96, "highest_NQR_line_MHz": 0.416}, "Ti1": {"Vzz_1e21_V_per_m2": -1.85, "asymmetry": 0.7, "Vzz_axis": "towards a neighbouring O", "isotope": "49Ti", "quadrupole_coupling_size_MHz": 11.1, "highest_NQR_line_MHz": 2.25}, "Ti2": {"Vzz_1e21_V_per_m2": -1.06, "asymmetry": 0.35, "Vzz_axis": "at 79° to its shortest bond (to O)", "isotope": "49Ti", "quadrupole_coupling_size_MHz": 6.35, "highest_NQR_line_MHz": 1.34}, "Ti3": {"Vzz_1e21_V_per_m2": 6.38, "asymmetry": 0.98, "isotope": "49Ti", "quadrupole_coupling_size_MHz": 38.1, "highest_NQR_line_MHz": 7.32}, "Ti4": {"Vzz_1e21_V_per_m2": 3.69, "asymmetry": 0.98, "isotope": "49Ti", "quadrupole_coupling_size_MHz": 22.1, "highest_NQR_line_MHz": 4.24}, "O1": {"Vzz_1e21_V_per_m2": 1.42, "asymmetry": 0.91, "isotope": "17O", "quadrupole_coupling_size_MHz": 0.878, "highest_NQR_line_MHz": 0.236}, "O2": {"Vzz_1e21_V_per_m2": 2.29, "asymmetry": 0.99, "isotope": "17O", "quadrupole_coupling_size_MHz": 1.42, "highest_NQR_line_MHz": 0.375}, "O3": {"Vzz_1e21_V_per_m2": 2.22, "asymmetry": 0.7, "isotope": "17O", "quadrupole_coupling_size_MHz": 1.38, "highest_NQR_line_MHz": 0.383}, "O4": {"Vzz_1e21_V_per_m2": -2.1, "asymmetry": 1.0, "isotope": "17O", "quadrupole_coupling_size_MHz": 1.3, "highest_NQR_line_MHz": 0.344}, "O5": {"Vzz_1e21_V_per_m2": 2.45, "asymmetry": 0.56, "isotope": "17O", "quadrupole_coupling_size_MHz": 1.52, "highest_NQR_line_MHz": 0.431}, "O6": {"Vzz_1e21_V_per_m2": -2.09, "asymmetry": 0.85, "isotope": "17O", "quadrupole_coupling_size_MHz": 1.29, "highest_NQR_line_MHz": 0.35}, "O7": {"Vzz_1e21_V_per_m2": 2.3, "asymmetry": 0.95, "isotope": "17O", "quadrupole_coupling_size_MHz": 1.43, "highest_NQR_line_MHz": 0.38}, "O8": {"Vzz_1e21_V_per_m2": 2.02, "asymmetry": 0.76, "isotope": "17O", "quadrupole_coupling_size_MHz": 1.25, "highest_NQR_line_MHz": 0.345}, "O9": {"Vzz_1e21_V_per_m2": 1.68, "asymmetry": 0.63, "isotope": "17O", "quadrupole_coupling_size_MHz": 1.04, "highest_NQR_line_MHz": 0.292}, "O10": {"Vzz_1e21_V_per_m2": 2.45, "asymmetry": 0.7, "isotope": "17O", "quadrupole_coupling_size_MHz": 1.52, "highest_NQR_line_MHz": 0.421}, "O11": {"Vzz_1e21_V_per_m2": -1.25, "asymmetry": 0.59, "isotope": "17O", "quadrupole_coupling_size_MHz": 0.774, "highest_NQR_line_MHz": 0.219}}}, "structure": {"cell": {"a": 5.393, "b": 5.496, "c": 7.633, "alpha": 90.22, "beta": 89.75, "gamma": 89.49}, "sites": [["Ca", "1a", 0, 0, 0], ["Ca", "1a", 0.0031, 0.0813, 0.4979], ["Ca", "1a", 0.5035, 0.5955, 0.5013], ["Ca", "1a", 0.5254, 0.4969, 0.0164], ["Ti", "1a", 0.0113, 0.5401, 0.2525], ["Ti", "1a", 0.5027, 0.0454, 0.2566], ["Ti", "1a", 0.5133, 0.0267, 0.7624], ["Ti", "1a", 1.0036, 0.5455, 0.7553], ["O", "1a", 0.0938, 0.5572, 1.0036], ["O", "1a", 0.2087, 0.8582, 0.7125], ["O", "1a", 0.2222, 0.8359, 0.2923], ["O", "1a", 0.3064, 0.3403, 0.2975], ["O", "1a", 0.4209, 0.0756, 1.006], ["O", "1a", 0.5762, 0.0324, 0.5051], ["O", "1a", 0.6939, 0.7461, 0.7983], ["O", "1a", 0.7229, 0.7589, 0.2169], ["O", "1a", 0.7782, 0.2506, 0.7956], ["O", "1a", 0.8033, 0.2558, 0.2133], ["O", "1a", 0.9403, 0.5215, 0.5028]], "relaxed_in": "r²SCAN+U (U = 1.4 eV on Ti)", "starting_structure": "a calculated one from the Open Quantum Materials Database"}, "ground_state": {"method": "r²SCAN+U", "program": "dft", "energy_above_hull_meV_per_atom": 72, "magnetic_order": "antiferromagnetic"}, "notes_on_the_results": {"notes": ["Where the asymmetry is near 1, Vzz's sign and axis say little.", "The remaining notes are on the crystal's structure and ground state.", "The electrons with a U may settle in several states, and this is the lowest that a search found in this cell."]}, "run_times": {"this_property": ["r²SCAN+U single point with electric field gradients (38 atoms, 96 k-points, spin-polarised): 4.0 min on 16 vCPUs (AMD EPYC)."]}}